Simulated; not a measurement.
{"formula": "Fe2O3", "space_group": "R-3c", "property": "relaxed structure and ground state", "method": {"name": "optB88-vdW", "program": "VASP 6.6.1", "in_general": "The crystal is relaxed with density functional theory in VASP, a plane-wave PAW code, using optB88-vdW, a nonlocal van der Waals functional, with spin. DFT starts from a learned potential's guess (PET-MAD or PET-OMat) where that lies near the starting structure, and from the starting structure too where the guess goes far. A few collinear magnetic orders are tried wherever a moment survives, and the relaxation keeps the starting symmetry unless such an order lowers it. All this is at 0 K, for perfectly ordered crystals, without zero-point energy, spin–orbit coupling or a Hubbard U. VASP gives the energies, forces and stresses, and our own optimiser moves the atoms and the cell, with the stress corrected for the finite cutoff.", "caveats": ["This functional's exchange is a GGA's, which makes a magnetic insulator's gap far too narrow, or closes it. In our test rev-vdW-DF2 gave NiCl₂ 1.0 eV, where HSE06 gave 4.2."]}, "notes": ["This functional's exchange is a GGA's, which makes a magnetic insulator's gap far too narrow, or closes it. In our test rev-vdW-DF2 gave NiCl₂ 1.0 eV, where HSE06 gave 4.2."], "caution": "Some of these results are doubtful; see the notes after them.", "values": {"volume_Å3_per_atom": 9.91, "density_g_per_cm3": 5.35, "formation_energy_eV_per_atom": -1.516, "band_gap_eV": 0.49, "least_direct_gap_eV": 0.5, "magnetic_order": "antiferromagnetic", "net_spin_moment_μB_per_formula_unit": 0.0, "largest_atomic_spin_moment_μB": 3.26}, "structure": {"cell": {"a": 4.99, "c": 13.789}, "sites": [["Fe", "12c", 0, 0, 0.1441], ["O", "18e", 0.3094, 0, 0.25]], "relaxed_in": "optB88-vdW", "starting_structure": "a measured one from the Crystallography Open Database", "before_relaxation": {"space_group": "R-3c", "cell": {"a": 5.036, "c": 13.747}, "sites": [["Fe", "12c", 0, 0, 0.1448], ["O", "18e", 0.3061, 0, 0.25]]}}, "measured": ["Measured at an unlisted temperature: a = 5.036 Å and c = 13.747 Å (Maslen et al., Acta Crystallographica B, 1994; COD 2101167). The relaxed volume is 1.5% smaller. In the measured cell, the relaxed fractional coordinates put every atom within 0.02 Å of its measured place."], "notes_on_the_results": {"notes": ["Relaxed Fe₂O₃: space group R-3c, 10 atoms in the primitive cell, 9.91 Å³ per atom, 5.35 g/cm³", "Neighbours: Fe has 6 O (3 at 1.92 and 3 at 2.13 Å) [FeO₆ octahedron, uneven bonds, angles 78 to 102°]. O has 4 Fe (2 at 1.92 and 2 at 2.13 Å). The shortest Fe–Fe distance is 2.92 Å.", "Formation energy: −1.516 eV per atom, from ferromagnetic bcc Fe (space group Im-3m) and O₂ molecules.", "Magnetism: undecided, since the states that were compared may fill their orbitals differently. The results here are for the one that ends lowest, which is antiferromagnetic, with no net moment. Spins are opposed in all of the Fe–Fe pairs at 2.92 Å and in none at 2.95 Å. The moments within atomic spheres, whose radii are about 0.4 of each atom's shortest bond and so grow with it, are Fe ±3.26 μB.", "This is the lowest state found from 28 collinear starts. On one structure close to the final one, rougher runs with fewer k-points give the states these energies in meV per Fe, by the share of Fe–Fe pairs that are opposed: this order (all at 2.92 Å, none at 2.95 Å and all at 3.69 Å), −465; none at 2.92 Å, half at 2.95 Å and half at 3.69 Å, −335; all at 2.92 Å, all at 2.95 Å and none at 3.69 Å, −252; none at 2.92 Å, all at 2.95 Å and all at 3.69 Å, −212; parallel (2.5 μB on Fe), 0. With each relaxed and with the full k-points, this state lies 95 meV per Fe below parallel spins. The list leaves out further states, from −84 up. In the list, the states at −335, −212 and 0 are metals.", "The starting symmetry leaves electrons in a partly filled degenerate level, which this order's lower symmetry splits. Parallel spins weren't found with it split alike, so the difference between the two isn't a coupling of spins alone, and isn't counted as one.", "Band gap (optB88-vdW): 0.49 eV, indirect, from a point near k = (0.13, 0.47, 0.12) to a point near k = (0.42, 0.03, 0.94). At their nearest, the two edges' k-points lie 0.15 Å⁻¹ apart. The least direct gap is 0.50 eV, at a point near k = (0.11, 0.48, 0.16). Here k is in the reciprocal axes of the conventional cell."]}, "run_times": {"this_calculation": ["VASP, optB88-vdW single point, 26 runs (10 atoms): from 41 s (196 k-points, light settings) to 6.4 min (196 k-points, spin-polarised, light settings) on 16 vCPUs, summing to 53 min.", "VASP, optB88-vdW single point, 10 runs (spin-polarised, light settings): from 2.1 min (20 atoms, 81 k-points) to 15 min (40 atoms, 64 k-points) on 32 vCPUs, summing to 53 min.", "The learned potential PET-OMat, finite-difference Hessian to precondition DFT's relaxation, 7 runs: from 7 s (10 atoms) to 10 s (40 atoms) on 4 vCPUs (AMD EPYC), summing to 61 s.", "VASP, optB88-vdW relaxation, 4 runs (10 atoms, spin-polarised): from 5.7 min (245 k-points, 3 steps) to 44 min (6×6×6 k-mesh, 6 steps) on 16 vCPUs (AMD EPYC), summing to 68 min.", "VASP, optB88-vdW relaxation, 3 runs (spin-polarised): from 18 min (20 atoms, 120 k-points, 5 steps) to 96 min (40 atoms, 60 k-points, 9 steps) on 32 vCPUs (AMD EPYC), summing to 2.2 h.", "VASP, optB88-vdW single point with band energies (10 atoms, 6×6×6 k-mesh, bands at 402 k-points, spin-polarised): 14 min on 16 vCPUs (AMD EPYC).", "Together these used 136 vCPU-hours."]}}